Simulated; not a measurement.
{"formula": "SnV4O12", "space_group": "C2", "property": "effective masses", "method": {"name": "r²SCAN without spin–orbit coupling or phonons, as the bare bands' conductivity masses, averaged over each edge's carriers at 300 K", "program": "The DFT code and BoltzTraP2 26.3.1"}, "notes": ["A carrier's mass is the harmonic mean over directions.", "The distance to the next band is the least at one k-point, among the states within 0.1 eV of the edge.", "A density-of-states mass gives the effective density of states at 300 K, and can lie under the conductivity mass where a band isn't parabolic.", "Coordinates of k are in the reciprocal axes of the conventional cell.", "The remaining notes are on the crystal's structure and ground state.", "In our tests on thirteen oxides of pentavalent V, the gap in r²SCAN was from 13% narrower than the measured one to 30% wider, and more often wider."], "caution": "Some of these results are doubtful; see the notes after them.", "values": {"electron_mass_mₑ": 6.9, "electron_masses_by_direction_mₑ": {"at 31° from a": 4.1, "along b": 10, "at 31° from the normal to the ab plane": 11}, "electron_density_of_states_mass_mₑ": 12, "effective_density_of_conduction_states_at_300_K_per_cm3": 1.1e+21, "conduction_bottom_at": "near k = (0.81, 0.04, −0.15)", "distance_to_the_next_conduction_band_eV": 0.02, "hole_mass_mₑ": 8.9, "hole_masses_by_direction_mₑ": {"at 19° from the normal to the bc plane": 5.2, "along b": 10, "at 19° from c": 22}, "hole_density_of_states_mass_mₑ": 7.5, "effective_density_of_valence_states_at_300_K_per_cm3": 5.1e+20, "valence_top_at": "Γ", "distance_to_the_next_valence_band_eV": 0.03}, "structure": {"cell": {"a": 10.219, "b": 8.897, "c": 5.867, "beta": 110}, "sites": [["Sn", "2a", 0, -0.0071, 0], ["V", "4c", 0.1966, 0.3287, 0.9781], ["V", "4c", 0.209, 0.5084, 0.4951], ["O", "4c", 0.1163, -0.0001, 0.3557], ["O", "4c", 0.1297, 0.8295, 0.9466], ["O", "4c", 0.1349, 0.4262, 0.7041], ["O", "4c", 0.1332, 0.1519, 0.9425], ["O", "4c", 0.1496, 0.4215, 0.198], ["O", "4c", 0.1667, 0.6805, 0.4633]], "relaxed_in": "r²SCAN", "starting_structure": "a calculated one from the Materials Project"}, "ground_state": {"method": "r²SCAN", "program": "dft", "energy_above_hull_meV_per_atom": 37, "magnetic_order": "none"}, "notes_on_the_results": {"on_the_method": {"known_error": "We have no test on bands as narrow as its electrons' and holes', whose masses depend strongly on the functional, and whose real carriers often hop as small polarons."}}, "run_times": {"this_property": ["r²SCAN single point with band energies, 4 runs (17 atoms, 36 k-points): from 7 s (bands at 66 k-points) to 27 s (bands at 300 k-points) on 16 vCPUs (AMD EPYC), summing to 83 s.", "r²SCAN single point with band energies, 2 runs (17 atoms, 36 k-points): 8 s (bands at 1 k-point) and 11 s (bands at 16 k-points) on 4 vCPUs (AMD EPYC).", "BoltzTraP2, band interpolation and Boltzmann transport (17 atoms, 10 bands, 342 irreducible k-points): 11 s on 4 vCPUs (AMD EPYC).", "Together these used 24 vCPU-minutes."]}}